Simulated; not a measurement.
{"formula": "NiFe2O4", "space_group": "Imma", "property": "the optical frequencies, with the atoms that move in each", "method": {"name": "lattice dynamics at Γ, starting from the crystal as relaxed in r²SCAN+D3", "program": "our DFT code", "run_in": "r²SCAN+D3", "as_run": ["Our DFT code calculated the vibrations at Γ from displacements in r²SCAN+D3, for the relaxed crystal, in its magnetic order."], "in_general": "The harmonic frequencies at the zone centre of the primitive cell are calculated in the ground state's own method and magnetic order, for a metal or an insulator. They leave out the longitudinal shift, anharmonicity and the rest of the zone, so they can't show that a crystal is stable. Against 15 or more crystals' measurements, r²SCAN's and HSE06's highest frequency was typically 2 or 3% off, more if soft. Our DFT code gives the force constants, or VASP the forces on displaced atoms, from which our own scripts take them. The scripts impose the crystal's symmetry and the acoustic sum rule, and find the modes.", "caveats": ["The real crystal is a cubic inverse spinel, with Ni and Fe mixed on the octahedral sites. This is an ordered model of it, in Imma, whose a and b axes lie at 45° to the cube's."]}, "notes": ["Our DFT code calculated the vibrations at Γ from displacements in r²SCAN+D3, for the relaxed crystal, in its magnetic order."], "caution": "Some of these results are doubtful; see the notes after them.", "values": {"lowest_optical_vibration_at_Γ_in_cm⁻¹": 137, "highest_vibration_at_Γ_without_the_longitudinal_shift_in_cm⁻¹": 680}, "structure": {"cell": {"a": 5.872, "b": 5.871, "c": 8.243}, "sites": [["Ni", "4a", 0, 0, 0], ["Fe", "4c", 0.25, 0.25, 0.25], ["Fe", "4e", 0, 0.25, 0.6224], ["O", "8h", 0, 0.0135, 0.248], ["O", "8i", 0.2402, 0.25, 0.0082]], "relaxed_in": "r²SCAN+D3", "starting_structure": "a calculated one from the Materials Project"}, "notes_on_the_results": {"notes": ["Optical vibrations at Γ in cm⁻¹, each with the element that has the largest share of its kinetic energy: 137 (83% Fe), 141 (69% Fe), 146 (90% Fe), 159 (60% Ni), 167 (57% Ni), 198 (54% Fe), 205 (76% Ni), 207 (78% Fe), 211 (79% Fe), 217 (79% Fe), 219 (54% Ni), 312 (99% O), 315 (68% O), 318 (100% O), 326 (99% O), 330 (100% O), 334 (99% O), 336 (55% Ni), 337 (52% Fe), 342 (80% Fe), 362 (82% Fe), 369 (72% O), 370 (70% O), 382 (87% O), 396 (82% O), 398 (83% O), 460 (92% O), 466 (98% O), 471 (92% O), 472 (98% O), 479 (89% O), 557 (85% O), 570 (86% O), 575 (88% O), 579 (86% O), 584 (89% O), 603 (90% O), 671 (97% O), 680 (100% O). In a polar crystal these are the transverse frequencies.", "Each element's frequency in cm⁻¹, if one of its atoms moved in every primitive cell, all in step, with the other atoms held, as a root mean square over sites and directions: Ni 251, Fe 276 and O 454. The root mean square of all the frequencies at Γ, with the three acoustic ones as zero, is 385 cm⁻¹."], "on_the_method": {"caveats": ["D3's coefficients change steeply with this crystal's size, which may have given it a false cell, energy, modulus or magnetic order."]}}, "run_times": {"this_calculation": ["Our DFT code, r²SCAN+D3 finite-difference Γ-point phonons with their ground state (14 atoms, 180 k-points, spin-polarised): 4.9 min on 16 vCPUs (Intel Xeon)."]}}